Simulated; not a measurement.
{"formula": "Li8N2Te", "space_group": "I4_1md", "property": "point defect", "of": {"defect": "S on N's site"}, "method": {"name": "HSE06 supercell at one k-point, with the atoms held where r²SCAN left them after a search in PBEsol, and corrected for its size", "program": "VASP 6.6.1, with our DFT code for the band gap and the permittivities, and pydefect 0.10.1 for the correction"}, "notes": ["Charges from +1 to −1 were calculated, in a supercell of 88 atoms whose images lie 10.1 Å apart. There, at one mean-value k-point, away from Γ, VASP relaxed ten defect structures with PBEsol, and then, with r²SCAN, the best at each charge that the defect held. A relaxation stops, often at its first step in the second functional, once it is predicted to gain under 4 meV more in the first or 8 meV in the second, and that gain is counted. One that runs out of steps may have up to 50 meV left. The size correction (after Kumagai and Oba) uses a static permittivity of 14.9 to 15.2 by axis.", "Only the nearest neighbours are listed, so longer bonds may be left out.", "The remaining notes are on the crystal's structure and ground state.", "The gap in r²SCAN is typically 20 to 30% too narrow, by our tests."], "caution": "Some of these results are doubtful; see the notes after them.", "structure": {"cell": {"a": 7.167, "c": 10.191}, "sites": [["Li", "4a", 0, 0, 0], ["Li", "4a", 0, 0, 0.4178], ["Li", "8b", 0, 0.1542, 0.1845], ["Li", "16c", 0.1861, 0.2456, 0.5476], ["N", "8b", 0, 0.269, 0.3759], ["Te", "4a", 0, 0, 0.7296]], "relaxed_in": "r²SCAN", "starting_structure": "a calculated one from the Materials Project"}, "values": {"host_band_gap_eV": 3.39, "stable_charges": [1, 0], "further_charges_may_be_stable": true, "transition_levels": [{"charges": "+1/0", "above_valence_band_eV": 3.36, "below_conduction_band_eV": 0.03, "kind": "shallow donor"}]}, "ground_state": {"method": "r²SCAN", "program": "our DFT code", "energy_above_hull_meV_per_atom": 0, "magnetic_order": "none"}, "notes_on_the_results": {"notes": ["VASP then ran HSE06 on two of the defect's structures and on the perfect cell, with the atoms held. Those are the states that were stable in r²SCAN or might become so, and the hybrid hasn't tested any other charge. The valence-band top is the perfect cell's highest level, moved by r²SCAN's step from its k-point to the true top, and the gap of 3.4 eV is HSE06's by our DFT code. These values leave out spin–orbit coupling, which narrows the ground state's gap by 0.04 eV.", "As the Fermi level rises through the gap, the defect's charge goes from +1 to 0. (+1/0) is shallow: no deeper state of its electron was found, and a hydrogen-like model with a calculated band mass of 0.5 free-electron masses binds it by roughly 0.03 eV. No negative state was found to be stable in the gap.", "Counting from the valence-band top, the study from r²SCAN's energies, in the same gap, has (+1/0) shallow, about 0.03 eV from the conduction-band bottom by a hydrogen-like model.", "At a charge of +1, it has 9 Li at 2.24 to 2.51 Å, where N had 9 Li at 1.97 to 2.21 Å.", "In HSE06 some of the charge is in a band at a charge of 0, so that state is left out.", "At a charge of −1 the extra electrons spread widely from each of the search's usual starting structures that settled in PBEsol, whose conduction band lies too low. So four distorted starting structures were relaxed again at a k-point where that band lies 0.31 eV higher. None gave a settled structure with those electrons localised in the gap. A DX centre isn't ruled out.", "These further numbers aren't settled. A state at a charge of 0 isn't counted, since some of the charge is in a band. If it is counted, then by HSE06's own states, at +1 and 0, (+1/0) lies 0.03 eV below the conduction-band bottom. The energy of so spread an electron depends on the cell. At its one k-point, the perfect crystal's lowest empty level lies 0.35 eV above the conduction-band bottom, and the electron gains up to 0.12 eV by exchange with itself.", "A shallow level's depth isn't the hybrid's own, since the model takes its mass and permittivity from the study in r²SCAN. HSE06 often makes so wide a gap too narrow, by a few tenths of an eV or, in the widest, by over 2 eV, so levels may lie further from one edge or both than is given, and one just inside the true gap may be missed."], "on_the_method": {"known_error": "Twenty donors' levels were 0.13 eV from measured ones on average, but the eight deeper than 0.1 eV were 0.3 off and the worst 1.2."}}, "run_times": {"this_property": ["Our DFT code, r²SCAN single point (22 atoms, 75 k-points): 12 s on 4 vCPUs (AMD EPYC).", "Our DFT code, HSE06 single point with band energies (22 atoms, 75 k-points, bands at 4 k-points): 1.8 min on 16 vCPUs (AMD EPYC).", "Our DFT code, r²SCAN single point with band energies (22 atoms, 75 k-points, bands at 4 k-points): 11 s on 4 vCPUs (AMD EPYC).", "Our DFT code, r²SCAN DFPT Γ-point phonons, permittivity and Born charges with their ground state (22 atoms, 75 k-points, further k-points of its own for the field's response): 39 s on 16 vCPUs (AMD EPYC).", "pydefect, finite-size charge corrections, 10 runs: 2 to 3 s each on 4 vCPUs (AMD EPYC), summing to 25 s.", "Its runs, timed or not, include those on the perfect crystal, and the semilocal search for the defect's structures."]}}